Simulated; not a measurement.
{"formula": "Sr2CuRhO6", "space_group": "I4/m", "property": "relaxed structure and formation energy", "method": {"name": "r²SCAN", "program": "dft", "known_error": "On oxides and halides in our tests, it missed measured formation enthalpies by 0.07 eV per atom and volumes by 1% on average. Its competing phases and elements may have used any of our builds. Put on one zero, their energies agreed within 0.13 meV per atom in nine of ten, but about one magnetic run in fifty ended in another state."}, "notes": ["The hull is built from a list of measured and predicted phases of these elements, in the same method. Most of those were relaxed by a learned potential and then loosely by DFT, which in a few left the potential's cell as it was.", "In our tests the cohesive energies of 22 transition metals missed by 0.4 eV per atom on average, and a compound carries its elements' errors in proportion.", "The states at the Fermi level are averaged over about 0.1 eV.", "A label such as O1 counts that element's sites, in the structure's order.", "The formation energy is relative to fcc Sr (ferromagnetic in r²SCAN, unlike the real metal; the moments lower that metal by about 8 meV per Sr atom), fcc Cu, fcc Rh and O₂ molecules.", "Our list of phases has no other structure of this formula, so none was compared.", "Without a U, r²SCAN can turn an insulating oxide or halide with moments into a metal.", "The calculation leaves out spin–orbit coupling, which is strong on Rh, and can change or remove the moments, and with them the order and any gap.", "r²SCAN can give a metal moments that are too large, or that the real one lacks, and can choose the wrong order."], "structure": {"cell": {"a": 5.428, "c": 8.123}, "sites": [["Sr", "4d", 0, 0.5, 0.25], ["Cu", "2a", 0, 0, 0], ["Rh", "2b", 0, 0, 0.5], ["O", "4e", 0, 0, 0.2603], ["O", "8h", 0.203, 0.3005, 0]], "relaxed_in": "r²SCAN", "before_relaxation": {"source": "a calculated one from the Alexandria database", "space_group": "C2/m", "cell": {"a": 10.476, "b": 5.34, "c": 5.268, "beta": 116.95}, "sites": [["Sr", "4i", 0.2419, 0, 0.7202], ["Cu", "2a", 0, 0, 0], ["Rh", "2d", 0, 0.5, 0.5], ["O", "4i", 0.2958, 0, 0.2246], ["O", "8j", 0.0547, 0.2413, 0.2937]]}}, "values": {"formation_energy_eV_per_atom": -1.729, "energy_above_hull_meV_per_atom": 25, "cohesive_energy_eV_per_atom": 4.73, "band_gap_eV": 0.0, "states_at_fermi_level_per_eV_per_atom": 0.2, "unenhanced_sommerfeld_coefficient_mJ_per_K2_per_mol_of_atoms": 0.48, "density_g_per_cm3": 6.07, "volume_Å3_per_atom": 11.97, "magnetic_order": "ferromagnetic", "kind_of_order_is_decided_in_this_method": true, "net_moment_μB_per_formula_unit": 4.0, "dimensions_of_bonding": 3, "is_polar": false, "nearest_neighbours_Å": {"Rh–O": 1.94, "Cu–O": 1.97, "Sr–O": 2.55}, "neighbours": {"Sr": "12 O (4 at 2.55, 4 at 2.72 and 4 at 3.06 Å) [distorted SrO₁₂ cuboctahedron]", "Cu": "6 O (4 at 1.97 and 2 at 2.11 Å) [CuO₆ octahedron]", "Rh": "6 O (4 at 1.94 and 2 at 1.95 Å) [RhO₆ octahedron]", "O1": "1 Rh at 1.95 Å, 1 Cu at 2.11 Å (Rh–O–Cu 180°) and 4 Sr at 2.72 Å", "O2": "1 Rh at 1.94 Å, 1 Cu at 1.97 Å (Rh–O–Cu 158°) and 4 Sr (2 at 2.55 and 2 at 3.06 Å)"}, "shortest_distances_of_other_pairs_Å": {"Sr–Cu": 3.39, "Sr–Rh": 3.39, "Sr–Sr": 3.84, "Cu–Rh": 3.84}, "lowest_mixture_of_other_formulas": [{"formula": "SrRhO3", "space_group": "Cmcm", "share_of_atoms": 0.5, "formation_energy_eV_per_atom": -1.853, "structure_is_by_analogy": true}, {"formula": "SrCu2O4", "space_group": "I4_1/a", "share_of_atoms": 0.35, "formation_energy_eV_per_atom": -1.467, "structure_is_by_analogy": true}, {"formula": "SrO2", "space_group": "C2/c", "share_of_atoms": 0.15, "formation_energy_eV_per_atom": -2.097, "structure_is_from": "OQMD"}], "energy_above_that_mixture_meV_per_atom": 25}, "notes_on_the_results": {"notes": ["DFT reaches this structure both by itself and after a learned potential has taken the relaxation's first steps. No distortion of lower symmetry was looked for, except any that an order of spins or orbitals brings, so the crystal may be unstable against one.", "The crystal's relaxation began in space group C2/m with 10 atoms in the primitive cell, and ended within 0.03 Å of the higher symmetry of space group I4/m.", "Through its 12 O, Sr shares faces with 6 Sr, 4 Cu and 4 Rh, and corners with 12 Sr. Through its 6 O, Cu shares faces with 8 Sr, and corners with 6 Rh. Through its 6 O, Rh shares faces with 8 Sr, and corners with 6 Cu.", "The SrO₂ in the mixture lies 9 meV per atom below a measured form, which is in space group I4/mmm (COD 1010114).", "Its electrons could fill whole bands, but these overlap the next by at least 0.70 eV."]}, "run_times": {"relaxation_and_ground_state": ["The learned potential PET-MAD, first guess at the structure, which DFT may not use (10 atoms): 10 s on 4 vCPUs (AMD EPYC).", "r²SCAN single point, 11 runs (10 atoms): from 10 s (144 k-points, light settings) to 28 s (144 k-points, spin-polarised, light settings) on 4 vCPUs (Intel Xeon), summing to 3.5 min.", "r²SCAN single point, 16 runs (spin-polarised): from 5 s (20 atoms, 72 k-points, light settings) to 37 s (40 atoms, 40 k-points, light settings) on 16 vCPUs, summing to 4.1 min.", "r²SCAN relaxation, 9 runs (spin-polarised): from 12 s (10 atoms, 5×5×5 k-mesh, 3 steps) to 3.2 min (20 atoms, 360 k-points, 5 steps) on 16 vCPUs, summing to 8.1 min.", "r²SCAN single point with band energies, 4 runs (10 atoms, 9×9×9 k-mesh, spin-polarised): from 14 s (bands at 67 k-points) to 55 s (bands at 50 k-points) on 16 vCPUs, summing to 1.8 min.", "Together these used 4.0 vCPU-hours."]}}